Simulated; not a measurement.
{"formula": "FrYbTe2", "space_group": "R-3m", "property": "Bader charges", "method": {"name": "r²SCAN+rVV10, with Bader's analysis of the density", "program": "our DFT code", "known_error": "In our tests on over 100 crystals, our DFT code's and VASP's mean charges of an element differed by 0.01 e in the median, and by about 0.3 e at most, in perchlorates, where our DFT code's match a calculation with all the electrons."}, "notes": ["A Bader charge is not an oxidation state: in a salt it's usually smaller, and in an alloy it also counts how the atoms share the space.", "Our own script averages the atoms' charges, and gives any maximum of the density on a bond between two like atoms of a non-metal or metalloid to those atoms.", "Electrons between the atoms, as in an electride, count as an atom's unless the density has a maximum there.", "The values leave out spin–orbit coupling.", "The remaining notes are on the crystal's structure and ground state.", "Nearly all the compounds of Fr from which the hull is built are copies of like elements' compounds, so a missing competing phase is likelier than usual.", "r²SCAN binds trivalent Yb too weakly, by about 0.6 eV for each Yb atom beyond its usual error, and divalent YbCl₂ by 0.4, in our tests against measurement. It also puts Yb's filled 4f levels too high, which narrows the gap of a compound of divalent Yb or closes it.", "r²SCAN+rVV10 can give a metal moments that are too large, or that the real one lacks, and can choose the wrong order."], "caution": "The crystal's structure or ground state is in some doubt; see the notes after the results.", "structure": {"cell": {"a": 4.514, "c": 26.883}, "sites": [["Fr", "3a", 0, 0, 0], ["Yb", "3b", 0, 0, 0.5], ["Te", "6c", 0, 0, 0.2279]], "relaxed_in": "r²SCAN+rVV10", "starting_structure": "a guess, made by putting other elements into another crystal's structure, with its cell estimated from like compounds, by learned potentials and a fit to DFT's volumes"}, "values": {"mean_charges_e": {"Fr": 0.75, "Yb": 1.65, "Te": -1.2}, "mean_basin_volumes_Å3": {"Fr": 44.1, "Yb": 17.1, "Te": 48.5}}, "ground_state": {"method": "r²SCAN+rVV10", "program": "our DFT code", "energy_above_hull_meV_per_atom": 45, "magnetic_order": "antiferromagnetic"}, "notes_on_the_results": {"notes": ["The remaining notes are on the crystal's structure and ground state.", "With an open 4f shell on Yb, the crystal may really have a gap: in our tests r²SCAN left none in NaYbS₂, to which HSE06 gave 2.2 eV."]}, "run_times": {"this_property": ["Our DFT code, r²SCAN+rVV10 single point with Bader charges (8 atoms, 968 k-points, spin-polarised): 18 min on 16 vCPUs (Intel Xeon)."]}}